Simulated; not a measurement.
{"formula": "BaCu3O4", "space_group": "Cmmm", "property": "core-level binding energy in X-ray photoemission", "of": {"line": "O 1s"}, "method": {"name": "HSE06 without the valence electrons' spin–orbit coupling, with a core electron taken out of one atom in a supercell of 64 atoms, and the valence electrons relaxed (ΔSCF)", "program": "dft", "known_error": "In our tests without moments, this calculation in HSE06 missed 25 measured lines of B to Ti by 0.45 eV on average, mostly on the low side."}, "notes": ["The spins were started in the crystal's antiferromagnetic order.", "Counted from the valence band's top, an energy tells as much of that top as of the atom's charge, and a spectrum that is counted from the Fermi level would lie higher.", "The energies are the calculation's own, with no measured line to set their scale. In the supercell, the DFT code's search for a lower state of the electrons was off. Satellites, vibrations and surfaces are left out.", "The remaining notes are on the crystal's structure and ground state.", "r²SCAN can choose the wrong magnetic order, or give one to a crystal that really has none."], "caution": "The crystal's structure or ground state is in some doubt; see the notes after the results.", "structure": {"cell": {"a": 5.508, "b": 10.973, "c": 3.955}, "sites": [["Ba", "2a", 0, 0, 0], ["Cu", "2c", 0.5, 0, 0.5], ["Cu", "4j", 0, 0.2472, 0.5], ["O", "8q", 0.2425, 0.3721, 0.5]], "relaxed_in": "r²SCAN", "starting_structure": "a calculated one from the Materials Project"}, "values": {"binding_energy_from_the_valence_band_top_eV": 527.55, "counted_from": "the valence band's top"}, "ground_state": {"method": "r²SCAN", "program": "dft", "energy_above_hull_meV_per_atom": 11, "magnetic_order": "antiferromagnetic"}, "notes_on_the_results": {"notes": ["The same calculation in plain r²SCAN gives 529.14 eV. Part of that difference is the core's own, and alike in all of the element's crystals.", "The hole leaves the supercell charged. The DFT code adds 0.34 eV for its periodic images, with the electrons' permittivity of 3.3 to 8.5 that it gives in PBEsol+U.", "The remaining notes are on the crystal's structure and ground state.", "Learned potentials relaxed some other structures of this formula and put them higher, and DFT didn't calculate them, so one may still be lower.", "Without a U, the gap in r²SCAN of a compound with moments on an open d shell can be several times too narrow."]}, "run_times": {"this_property": ["HSE06 single point (16 atoms, 48 k-points, spin-polarised): 2.1 min on 16 vCPUs (AMD EPYC).", "PBEsol+U DFPT permittivity and Born charges with their ground state (16 atoms, 160 k-points, 640-point k-mesh for the field's response in a reduced basis, spin-polarised): 5.7 min on 16 vCPUs (AMD EPYC).", "pydefect, image-charge correction: 1 s on 4 vCPUs (Intel Xeon).", "HSE06 ΔSCF core-level binding energy from a ground state and a core-hole run (64 atoms, 8 k-points, spin-polarised): 71 min on 32 vCPUs (AMD EPYC).", "r²SCAN single point (16 atoms, 32 k-points, spin-polarised): 41 s on 4 vCPUs (AMD EPYC).", "r²SCAN ΔSCF core-level binding energy from a ground state and a core-hole run (64 atoms, 8 k-points, spin-polarised): 3.0 min on 16 vCPUs (AMD EPYC).", "Together these used 41 vCPU-hours."]}}